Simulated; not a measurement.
{"property": "migration barrier of a dopant or an impurity", "host": "Y2O3", "host_structure": "bixbyite", "guest": "Be", "defect": "interstitial Be", "charge": 2, "unpaired_electrons": 0, "choice_of_charge": "Only this charge was tried. It needn't be the stable one at a given Fermi level.", "definition": "The highest point of the lowest path that was found on which the guest can travel without end in at least one direction, counted from the defect's lowest form (a form is a relaxed local minimum), at a fixed charge and spin. As for diffusion in equilibrium, the path needn't pass through that form, though a guest that starts there has to get out of it first. The guest may take a host atom's site while that atom stays beside it (within 3.3 Å for the lowest form, unless the path has a lower one, and about 4.7 Å on the way, or 0.3 Å more in the larger cell). It leaves out the energy to form the defect, and any trapping at others.", "method": "Plane-wave PAW DFT in our DFT code, on the host's r²SCAN lattice, with the supercell fixed and all atoms free. Forms were relaxed from many starts and joined by climbing-image elastic bands, in r²SCAN at 420 eV, in 80 sites with one mean-value k-point. The search then went on from its low forms and hops in 320 sites with the Γ point. In all it took 113 relaxations and 61 bands in r²SCAN. r²SCAN's barrier is from single points on the deciding structures, at 520 eV with one mean-value k-point. HSE06's adds to each of those the change from r²SCAN to HSE06 in the 80-site cell, where both relaxed the forms and the bands. HSE06 had no search of its own. The barrier has no spin polarisation. Single points at 420 eV, with the searches' k-points, then tested the lowest form and the highest saddle against r²SCAN's triplet and, if that lay under 2.5 eV above, against a start with opposite spins. Warnings about magnetism can come from those. A charged cell has a uniform background, and no correction, which would nearly cancel in a barrier. There is no zero-point, thermal, spin–orbit or added dispersion term.", "known_errors": "Against measured barriers of interstitials, r²SCAN missed 13 in covalent semiconductors, mostly silicon, by 0.11 eV on average (at worst 0.75 too low); 5 of H, Li and He in TiO₂, SnO₂ and In₂O₃ by 0.42 eV on average (at worst 1.15 too low); and 10 loosely measured ones, most in nitrides, by 0.43 eV on average (at worst 1.15 too low). HSE06 did about as well. None was of a halogen or in HfO₂, ZrO₂ or Al₂O₃, and a measured barrier can include trapping or be along a harder direction. The search can miss a lower form or path. A second one, with other random starts and twice the effort, moved 3 of 97 barriers by over 0.1 eV. VASP, on the same structures, came within 0.02 eV of 18 r²SCAN barriers of closed-shell defects in hosts with a gap, on average, and 0.11 at worst.", "migration_barrier_eV": {"r2SCAN": 2.0, "HSE06": 2.14}, "r2SCAN_barrier_is_for_travel": "in all three dimensions", "directions": {"about": "These are r²SCAN's as relaxed, and those by extent count from form A. Directions and planes are in the conventional cell, and stand for their equivalents, which together may span more dimensions than one path does. All but the lowest had a lighter search, and so are upper bounds.", "r2SCAN_barriers_by_extent_of_travel_eV": {"in all three dimensions": 2.0}}, "path": {"about": "Structures and energies here are r²SCAN's as relaxed, before the final single points, and energies count from form A. A letter stands for all of a form's copies by symmetry, and a hop may be taken either way. Up to five of the lowest forms are listed, with those on the path. Other atoms than those named may lie well off their sites.", "forms": {"A": {"r2SCAN_energy_eV": 0.0, "is": "Be between the sites. Nearest to the guest are 3 O at 1.55 Å."}, "B": {"r2SCAN_energy_eV": 0.08, "is": "Be between the sites. Nearest to the guest are 4 O at 1.64 to 1.71 Å."}, "C": {"r2SCAN_energy_eV": 1.33, "is": "Be between the sites. Nearest to the guest are 3 O at 1.58 Å."}, "D": {"r2SCAN_energy_eV": 1.52, "is": "Be between the sites. Nearest to the guest are 4 O at 1.63 to 1.75 Å."}, "E": {"r2SCAN_energy_eV": 1.56, "is": "Be between the sites. Nearest to the guest are 3 O at 1.55 to 1.58 Å."}, "F": {"r2SCAN_energy_eV": 1.72, "is": "Be between the sites. Nearest to the guest are 3 O at 1.60 Å."}}, "hops": [{"hop": 1, "between": ["A", "F"], "largest_moves": "Be by 1.6 Å", "r2SCAN_energies_along_it_eV": [0.0, 0.18, 1.13, 2.0, 1.72], "is_the_highest": true}, {"hop": 2, "between": ["A", "B"], "largest_moves": "O by 0.7 Å and Be by 0.5 Å", "r2SCAN_energies_along_it_eV": [0.0, 0.07, 0.15, 0.11, 0.08]}], "a_sequence_of_hops_that_repeats": [1, 1, 2, 2], "at_the_highest_saddle": "Nearest to the guest are 2 O at 1.55 Å and 1 O at 2.04 Å."}, "r2SCAN_as_relaxed_by_sites_in_the_supercell_eV": {"80": 2.09, "320": 2.0, "80, for the larger cell's form and saddle": 2.08}, "structures": {"about": "The cells are the host's r²SCAN ones. The atoms are those within 4.5 Å of the guest, in Å from it, as r²SCAN relaxed them. The saddle needn't lie beside the lowest form.", "space_group": "Ia-3 (206)", "conventional_cell_ang": [[10.609, 0.0, 0.0], [0.0, 10.609, 0.0], [0.0, 0.0, 10.609]], "supercell_ang": [[-10.609, 10.609, 10.609], [10.609, -10.609, 10.609], [10.609, 10.609, -10.609]], "lowest_form": ["Be 0.00 0.00 0.00", "O -1.18 0.70 0.73", "O 0.61 0.70 -1.24", "O 0.81 -1.12 0.72", "Y -0.33 2.62 -0.31", "Y 2.52 -0.63 -0.71", "Y -0.43 -0.68 2.57", "O -1.76 -1.61 -1.55", "Y -0.34 -2.93 -0.32", "O -1.72 -2.11 1.33", "O 1.11 -2.10 -1.89", "Y -3.03 -0.64 0.04", "Y -0.30 -0.65 -3.02", "O 1.02 0.86 3.41", "O 1.06 3.25 1.32", "O 3.52 0.40 0.97", "Y 2.66 2.03 2.35", "Y -2.64 2.11 2.38", "O -1.69 3.27 -1.93", "O 1.19 3.67 -1.57", "O 3.59 0.89 -1.91", "Y 2.03 2.11 -2.97", "O -1.87 0.50 3.74", "O -1.82 3.67 0.98", "O 0.77 -2.02 3.81", "O -1.66 0.88 -3.97", "O -4.12 0.44 -1.57", "O -4.17 0.89 1.30", "O 1.21 0.46 -4.27"], "highest_saddle": ["Be 0.00 0.00 0.00", "O 0.52 -1.46 0.04", "O -1.48 0.46 0.06", "O 0.50 0.48 -1.92", "O 0.34 0.57 2.26", "Y -1.11 -1.18 -1.78", "Y -0.73 2.33 1.38", "Y 2.05 -0.82 1.74", "O 3.10 0.22 0.09", "O 0.65 3.04 -0.26", "Y 2.27 1.85 -1.27", "O -2.18 -2.37 -0.28", "Y -0.76 -3.08 1.35", "Y -3.39 -0.84 0.99", "O -2.34 0.28 -2.79", "O 0.36 -2.29 -2.90", "O 0.68 -2.29 2.90", "Y -3.02 1.88 -1.34", "O -2.21 -1.83 2.59", "Y 1.60 -3.50 -1.37", "O -2.23 3.44 0.08", "Y -0.72 -0.80 3.96", "Y 1.95 -0.83 -3.58", "Y -0.77 1.53 -3.97", "O 3.21 0.67 2.96", "O 0.75 3.48 2.61", "O 3.47 0.59 -2.79"]}, "warnings_in_any_run_including_those_set_aside": {"cutoff_below_recommended": "The cutoff of 420 eV is below the recommended 500 eV.", "neb_end_point": "The last end point is at least 0.097 eV higher than another geometry on the same side of the energy maximum, so the barrier from this end point is underestimated.", "lost_moment": "An atom or the cell lost its initial magnetic moment."}, "run_times": ["a first look at one charge, with several r²SCAN relaxations side by side, in our DFT code (81 atoms): 173 s on 16 vCPUs (AMD EPYC).", "a stretch of the search, which is many r²SCAN relaxations and elastic bands, in our DFT code, 2 runs (81 to 321 atoms): 2,391 to 4,852 s each on 16 vCPUs (AMD EPYC).", "r²SCAN single point, in our DFT code, 2 runs (81 atoms): 20 s each on 16 vCPUs (AMD EPYC).", "r²SCAN single point, at the higher cutoff and on the finer mesh, in our DFT code, 3 runs (321 atoms): 157 to 190 s each on 16 vCPUs (AMD EPYC).", "relaxations in r²SCAN and then in HSE06, in our DFT code, 2 runs (81 atoms): 73 to 78 s each on 16 vCPUs (AMD EPYC).", "elastic bands in r²SCAN and then in HSE06, with their ends' relaxations, in our DFT code (81 atoms): 281 s on 16 vCPUs (AMD EPYC).", "HSE06 single point, in our DFT code (81 atoms): 54 s on 16 vCPUs (AMD EPYC).", "r²SCAN single points that test a closed shell against spin-polarised states, in our DFT code, 3 runs (81 to 321 atoms): 55 to 462 s each on 16 vCPUs (AMD EPYC)."]}